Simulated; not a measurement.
{"formula": "Y3Rh4B4C3", "space_group": "I4/mmm", "property": "electric field gradients and quadrupole couplings", "method": {"name": "r²SCAN", "program": "dft", "known_error": "In our tests on 74 crystals, 83 quadrupole couplings of various elements lay typically 10% from the measured ones, and within 25% four times in five, though small ones can be far off."}, "notes": ["The gradients are for atoms at rest. Vzz is the tensor's principal value of largest size. A coupling is the size of eQVzz/h, for the isotope's tabulated quadrupole moment Q (Stone, IAEA, INDC(NDS)-0833, 2021). A site's number counts its element's sites in the structure's order."], "structure": {"cell": {"a": 3.727, "c": 25.872}, "sites": [["Y", "2a", 0, 0, 0], ["Y", "4e", 0, 0, 0.298], ["Rh", "8g", 0, 0.5, 0.1015], ["B", "4e", 0, 0, 0.1475], ["B", "4e", 0, 0, 0.4424], ["C", "2b", 0, 0, 0.5], ["C", "4e", 0, 0, 0.2054]], "relaxed_in": "r²SCAN", "starting_structure": "a calculated one from the Open Quantum Materials Database"}, "values": {"sites": {"Y1": {"Vzz_1e21_V_per_m2": 1.1, "asymmetry": 0.0}, "Y2": {"Vzz_1e21_V_per_m2": -2.08, "asymmetry": 0.0}, "Rh": {"Vzz_1e21_V_per_m2": 9.37, "asymmetry": 0.03}, "B1": {"Vzz_1e21_V_per_m2": -1.83, "asymmetry": 0.0, "Vzz_axis": "along c (towards a neighbouring C)", "isotope": "11B", "quadrupole_coupling_size_MHz": 1.8, "highest_NQR_line_MHz": 0.898}, "B2": {"Vzz_1e21_V_per_m2": -1.58, "asymmetry": 0.0, "Vzz_axis": "along c (towards a neighbouring C)", "isotope": "11B", "quadrupole_coupling_size_MHz": 1.55, "highest_NQR_line_MHz": 0.776}, "C1": {"Vzz_1e21_V_per_m2": -2.63, "asymmetry": 0.0}, "C2": {"Vzz_1e21_V_per_m2": -2.72, "asymmetry": 0.0}}}, "ground_state": {"method": "r²SCAN", "program": "dft", "energy_above_hull_meV_per_atom": 29, "magnetic_order": "none"}, "notes_on_the_results": {"notes": ["By Löwdin's projections, B1's p orbital along the axis of Vzz holds 0.93 electrons, and the two across it 0.79 each on average; B2's p orbital along the axis of Vzz holds 0.93 electrons, and the two across it 0.80 each on average. These counts move charge from anions to cations, so they compare only between sites with like neighbours, and to about 0.03 electron. In our tests an imbalance of under 0.2 electron followed the gradient poorly.", "At Y1, Y2, Rh, C1 and C2, a coarser mesh of k-points may change the gradient by up to a quarter, or by 0.04 × 10²¹ V/m² where it is small."]}, "run_times": {"this_property": ["r²SCAN single point with electric field gradients (14 atoms, 1,152 k-points): 11 s on 16 vCPUs (AMD EPYC).", "r²SCAN single point with electric field gradients (14 atoms, 484 k-points): 17 s on 4 vCPUs (AMD EPYC).", "r²SCAN single point (14 atoms, 484 k-points): 23 s on 4 vCPUs (AMD EPYC).", "Together these used 5.6 vCPU-minutes."]}}